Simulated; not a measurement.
{"formula": "Hf3PtAl3Si2", "space_group": "P-62m", "property": "orbital make-up of the electronic states", "method": {"name": "r²SCAN, with Löwdin's projections of the states", "program": "our DFT code", "known_error": "In our tests on 61 crystals, our DFT code and VASP agreed within 0.05 eV on a centre and 1 point on a share nine times in ten, but another choice of orbitals often changes a share by 10 to 60% of itself, and typically moves a centre by 0.1 eV, or by 0.3 for an early metal's d and 0.7 for a metal's p."}, "notes": ["Our DFT code projects the states on free atoms' orbitals, made orthogonal by Löwdin's method, and our own script averages over energy, so counts and shares are approximate.", "A shell's centre is the mean energy of the middle 80% of its filled states, over all its element's atoms, and its marks are the means around their 10% and 90% points. Its count includes its share of the bonds, so a formally empty shell has one too.", "Energies are from the Fermi level, and states are counted down to −12 eV, or −17 for Hf 5d, Al 3p and Si 3p. A shell may have gaps between its marks, so its centre is a mean and needn't be a level. Weight in a distant band can pull a mark far out, and the centre too.", "Densities of states are of both spins, and are converged to about 5%, except beside narrow peaks and in dips. Those at the Fermi level are averaged over about 0.1 eV, so beside a steep edge they take in its tail.", "The rest of the states lies in shells that aren't named, such as most elements' outer s, or in no orbital, as between the atoms. Most metals' empty p shells aren't projected on, so their neighbours' counts and shares take in part of that weight.", "These states are calculated without spin–orbit coupling, which would split Hf 5d and Pt 5d."], "structure": {"cell": {"a": 6.704, "c": 3.849}, "sites": [["Hf", "3f", 0.4114, 0, 0], ["Pt", "1a", 0, 0, 0], ["Al", "3g", 0.7504, 0, 0.5], ["Si", "2d", "1/3", "2/3", 0.5]], "relaxed_in": "r²SCAN", "starting_structure": "a calculated one from the Alexandria database"}, "values": {"filled_shells": {"Hf 5d": {"electrons_per_atom": 3.2, "centre_eV": -2.79, "lower_mark_eV": -7.1, "upper_mark_eV": -0.3}, "Pt 5d": {"electrons_per_atom": 8.9, "centre_eV": -5.05, "lower_mark_eV": -6.4, "upper_mark_eV": -3.0}, "Al 3p": {"electrons_per_atom": 2.2, "centre_eV": -4.42, "lower_mark_eV": -9.2, "upper_mark_eV": -1.0}, "Si 3p": {"electrons_per_atom": 3.0, "centre_eV": -3.99, "lower_mark_eV": -7.1, "upper_mark_eV": -1.9}}, "states_at_the_fermi_level_per_eV_per_atom": 0.71, "mean_states_per_eV_per_atom_in_ranges_from_the_fermi_level": {"−1.5 to 0 eV": 0.4, "−0.3 to 0 eV": 0.68, "0 to 0.3 eV": 0.63, "0 to 1.5 eV": 0.45}, "shares_at_the_fermi_level_percent": {"Hf 5d": 69, "Al 3p": 10, "Pt 5d": 5, "Si 3p": 5, "the rest": 11}, "states_at_the_fermi_level_per_eV_per_atom_of_its_element": {"Hf 5d": 1.45, "Pt 5d": 0.32, "Al 3p": 0.21, "Si 3p": 0.16}}, "ground_state": {"method": "r²SCAN", "program": "our DFT code", "energy_above_hull_meV_per_atom": 98, "magnetic_order": "none"}, "notes_on_the_results": {"notes": ["Within 1.5 eV of the Fermi level the density of states, per eV and atom and averaged over about 0.1 eV, is highest (0.75) at +0.10 eV. It stays above half of that from −0.62 to +0.28 eV. Within 1.5 eV of the Fermi level it is lowest (0.22) at −1.45 eV."]}, "run_times": {"this_property": ["Our DFT code, r²SCAN single point with density of states (9 atoms, 324 k-points, 2,448-point k-mesh for the density of states): 30 s on 16 vCPUs (Intel Xeon)."]}}